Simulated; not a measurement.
{"formula": "PdAsSe", "space_group": "P2_1/c", "property": "electric field gradients and quadrupole couplings", "method": {"name": "r²SCAN", "program": "dft", "known_error": "In our tests on 74 crystals, 83 quadrupole couplings of various elements lay typically 10% from the measured ones, and within 25% four times in five, though small ones can be far off."}, "notes": ["The gradients are for atoms at rest. Vzz is the tensor's principal value of largest size. A coupling is the size of eQVzz/h, for the isotope's tabulated quadrupole moment Q (Stone, IAEA, INDC(NDS)-0833, 2021)."], "caution": "Some of these results are doubtful; see the notes after them.", "values": {"sites": {"Pd": {"Vzz_1e21_V_per_m2": null}, "As": {"Vzz_1e21_V_per_m2": 15.1, "asymmetry": 0.22, "Vzz_axis": "towards a neighbouring Se", "isotope": "75As", "quadrupole_coupling_size_MHz": 114, "highest_NQR_line_MHz": 57.4}, "Se": {"Vzz_1e21_V_per_m2": 15.4, "asymmetry": 0.48}}}, "structure": {"cell": {"a": 6.361, "b": 6.112, "c": 6.309, "beta": 102.69}, "sites": [["Pd", "4e", 0.244, 0.0072, 0.2516], ["As", "4e", 0.1422, 0.1203, 0.8571], ["Se", "4e", 0.3455, 0.6156, 0.1613]], "relaxed_in": "r²SCAN", "starting_structure": "a calculated one from the Alexandria database"}, "ground_state": {"method": "r²SCAN", "program": "dft", "energy_above_hull_meV_per_atom": 19, "magnetic_order": "none"}, "notes_on_the_results": {"notes": ["In 10²¹ V/m², Vzz comes out as +2.22 (asymmetry 0.96) at Pd. That isn't given as a value, since it's what is left of large parts that cancel, on which our codes have disagreed.", "By Löwdin's projections, As's p orbital along the axis of Vzz holds 0.89 electrons, and the two across it 1.16 each on average. These counts move charge from anions to cations, so they compare only between sites with like neighbours, and to about 0.03 electron. In our tests such counts followed large changes of a gradient, but not always those of about 10%.", "At Se, a coarser mesh of k-points may change the gradient by up to a quarter, or by 0.04 × 10²¹ V/m² where it is small.", "Where the asymmetry is near 1, Vzz's sign and axis say little.", "The remaining notes are on the crystal's structure and ground state.", "The crystal lies 19 meV per atom above another structure of this formula, a measured one (COD 9012263) in space group P2_13."]}, "run_times": {"this_property": ["r²SCAN single point with electric field gradients, 2 runs (12 atoms): 13 s (360 k-points) and 30 s (768 k-points) on 16 vCPUs (Intel Xeon).", "r²SCAN single point (12 atoms, 360 k-points): 27 s on 16 vCPUs (Intel Xeon).", "Together these used 19 vCPU-minutes."]}}